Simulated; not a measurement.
{"formula": "KCe2CuS4", "space_group": "Cmcm", "property": "magnetic ordering temperature, exchange couplings and magnons", "method": {"name": "r²SCAN fit to collinear orders' energies, with a classical Monte Carlo", "program": "The DFT code and UppASD 6.0.2", "known_error": "Our tests had too few crystals with such spins to give its error."}, "notes": ["These values belong to the calculated collinear order, which may well not be the real one, and another order would have others.", "The couplings are from the energies of collinear orders, with the relaxed crystal held. 17 runs were made, in cells of up to 32 atoms. The k-meshes have 20 to 48 points.", "The Curie–Weiss temperature is much rougher than an ordering temperature, and can have the wrong sign where couplings compete.", "With the same couplings, quantum spins S would have mean-field and Curie–Weiss temperatures (S + 1)/S times as large as these classical ones.", "The remaining notes are on the crystal's structure and ground state.", "r²SCAN leaves the 4f electron of trivalent Ce at the Fermi level, which can make an insulator a metal. A partly filled 4f shell has several states in r²SCAN, and a calculation can end in one that is up to 0.1 eV per atom above the lowest.", "Beside the open 4f shell of trivalent Ce, Eu or Yb, the gap in r²SCAN usually opens at the 4f levels, and was 4 to 8 times too narrow in our tests on five oxides.", "r²SCAN can choose the wrong magnetic order, or give one to a crystal that really has none."], "caution": "Some of these results are doubtful; see the notes after them.", "values": {"neel_temperature_K": null}, "structure": {"cell": {"a": 4.109, "b": 14.002, "c": 14.037}, "sites": [["K", "4c", 0, 0.1056, 0.25], ["Ce", "8f", 0, 0.3654, 0.0612], ["Cu", "4c", 0, 0.8357, 0.25], ["S", "4a", 0, 0, 0], ["S", "4c", 0, 0.4263, 0.25], ["S", "8f", 0, 0.2622, 0.6158]], "relaxed_in": "r²SCAN", "starting_structure": "a calculated one, made by putting other elements into a structure from the Materials Project or the Crystallography Open Database and relaxing it with the learned potential PET-OMat"}, "ground_state": {"method": "r²SCAN", "program": "dft", "energy_above_hull_meV_per_atom": 0, "magnetic_order": "antiferromagnetic", "kind_of_order_is_decided_in_this_method": false}, "notes_on_the_results": {"notes": ["Those differ slightly, which adds to the error of any difference between the runs, and can by itself fail a check.", "The fit is too poor for any of the figures below to be given as a value. Such a misfit comes from couplings of more than two spins, from orbitals that are filled differently in different orders, or from longer couplings than could be fitted.", "They are fitted to E = −Σ J e·e over pairs of unit vectors, so a positive J favours parallel spins. There are 7 couplings, out to 7.3 Å, which take in those of longer bonds. Of the couplings, 5 are too small to tell from none, and taken as none. The fit has no separate term for one bond within that reach, at 7.17 Å, so its coupling is either missing or taken in by others. The model lacks a coupling between spins two steps apart along a row of neighbours, at 8.2 Å, which no order in a merely doubled cell can show. The fit misses the energies by 0.11 meV per spin, where those energies span 0.92 meV per spin. The spins are Ce 1.0 μB, by the orders' net moments. Spin–orbit coupling is left out, and the functional describes the f moments of Ce badly, so what follows may be far from the truth.", "The chief couplings in meV, each with the first atom's number of such neighbours and how their spins lie: Ce–Ce −0.32 (1 at 5.30 Å, opposed), −0.18 (2 at 5.83 Å, opposed).", "All of one atom's couplings add up to: Ce +0.68 meV. In such a sum each counts as positive where it favours this order. In the model, parallel spins lie 0.68 meV per spin above this order, with the structure held.", "In the model this order is stable against every small turn, so no spiral, canting or other order lies lower.", "In a classical Monte Carlo (UppASD) it orders at 0.88 K, against 2.6 K in mean field. In one direction its order has next to no stiffness, since its layers or chains are hardly coupled or since couplings cancel, and a lone layer or chain of such spins never quite orders. So the Monte Carlo's figure is only an estimate: the temperature at which the order spreads across the finite sample that was simulated, or across one of its layers. Whether and where the real crystal orders would depend on its anisotropy and on quantum fluctuations, which are left out. The Curie–Weiss temperature is −2.6 K for these classical spins.", "Magnons, by UppASD's linear spin-wave theory without anisotropy: their band is 1.4 meV wide, and long waves travel at 0.73 km/s in the fastest direction. The long waves' speed in the slowest direction couldn't be settled.", "The remaining notes are on the crystal's structure and ground state.", "The magnetic order is undecided, since the lowest states are too close to rank with confidence.", "The gap depends on the order: in r²SCAN and on the same k-points, another state, with a net moment of 2.0 μB per formula unit, has a gap that is 0.12 eV narrower."]}, "run_times": {"this_property": ["r²SCAN single point, 8 runs (spin-polarised): from 16 s (16 atoms, 48 k-points) to 72 s (32 atoms, 20 k-points) on 16 vCPUs, summing to 6.0 min.", "r²SCAN single point (16 atoms, 48 k-points, spin-polarised): 1.9 min on 4 vCPUs (Intel Xeon).", "r²SCAN single point, 2 runs (16 atoms, 48 k-points, spin-polarised): 3.7 to 11 min each on 4 vCPUs (Intel Xeon).", "r²SCAN single point, 6 runs (32 atoms, spin-polarised): from 49 s (24 k-points) to 5.2 min (40 k-points) on 16 vCPUs, summing to 18 min.", "UppASD, classical Heisenberg Monte Carlo temperature scan with the model's ground state and spin waves (8 spins and 12 couplings per cell, supercells of some thousands of spins): 33 s on 16 vCPUs (AMD EPYC).", "Together these used 7.7 vCPU-hours."]}}